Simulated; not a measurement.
{"formula": "Ge(SH)2S", "space_group": "Imm2", "property": "effective masses", "method": {"name": "r²SCAN+rVV10 without spin–orbit coupling or phonons, as the bare bands' conductivity masses, averaged over each edge's carriers at 300 K", "program": "The DFT code and BoltzTraP2 26.3.1", "known_error": "In our tests against HSE06 with spin–orbit coupling, r²SCAN's mean masses were 8% off for the electrons of 12 semiconductors and 13% off for the holes of nine, which were mostly too light."}, "notes": ["A carrier's mass is the harmonic mean over directions.", "The distance to the next band is the least at one k-point, among the states within 0.1 eV of the edge.", "Coordinates of k are in the reciprocal axes of the conventional cell.", "The remaining notes are on the crystal's structure and ground state.", "The gap in r²SCAN+rVV10 is typically 20 to 30% too narrow, by our tests."], "values": {"electron_mass_mₑ": 0.42, "electron_masses_by_direction_mₑ": {"along a": 0.18, "along c": 1.0, "along b": 1.5}, "electron_density_of_states_mass_mₑ": 0.97, "effective_density_of_conduction_states_at_300_K_per_cm3": 2.4e+19, "conduction_bottom_at": "near k = (0, 1, 0.35)", "distance_to_the_next_conduction_band_eV": 1.98, "hole_mass_mₑ": 1.1, "hole_masses_by_direction_mₑ": {"along a": 0.45, "along b": 2.6, "along c": 4.7}, "hole_density_of_states_mass_mₑ": 1.7, "effective_density_of_valence_states_at_300_K_per_cm3": 5.7e+19, "valence_top_at": "zone-boundary point k = (0, 1, 0)", "distance_to_the_next_valence_band_eV": 0.39}, "structure": {"cell": {"a": 3.546, "b": 10.941, "c": 5.658}, "sites": [["Ge", "2a", 0, 0, 0], ["H", "4d", 0, 0.2399, 0.0592], ["S", "2b", 0, 0.5, 0.2498], ["S", "4d", 0, 0.1588, 0.2393]], "relaxed_in": "r²SCAN+rVV10", "starting_structure": "a calculated one from the Alexandria database"}, "ground_state": {"method": "r²SCAN+rVV10", "program": "dft", "energy_above_hull_meV_per_atom": 24, "magnetic_order": "none"}, "run_times": {"this_property": ["r²SCAN+rVV10 single point with band energies, 4 runs (6 atoms, 96 k-points): from 8 s (bands at 1 k-point) to 26 s (bands at 93 k-points) on 4 vCPUs (Intel Xeon), summing to 70 s.", "r²SCAN+rVV10 single point with band energies, 3 runs (6 atoms, 96 k-points): from 4 s to 7 s (both of those: bands at 320 k-points) on 16 vCPUs (Intel Xeon), summing to 18 s.", "BoltzTraP2, band interpolation and Boltzmann transport (6 atoms, 3 bands, 599 irreducible k-points): 32 s on 4 vCPUs (AMD EPYC).", "Together these used 12 vCPU-minutes."]}}